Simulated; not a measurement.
{"formula": "NbMnRu2", "space_group": "Fm-3m", "property": "magnetocrystalline anisotropy and orbital moments", "method": {"name": "r²SCAN with spin–orbit coupling, in the projected form, by second variation, summed by tetrahedra", "program": "dft", "known_error": "On 20 ferromagnetic metals in our tests, given their measured structures and orders, it had the measured easy direction for 16 and the anisotropy constant within a factor of two for 10, but another order can reverse its sign. r²SCAN has no unique form for spins that can tilt. On 60 random magnets with small cells, in the DFT code but with smearing, older PAW data and coarser k-meshes, the spin–orbit part in its multicollinear form, which we trust less, differed from the projected form's by a median of 21%, and had the other sign for 6. In the projected form, second variation came within 10% of self-consistent runs for 56 of the 58 of those that had both."}, "notes": ["In the calculated order, spins are opposed in half of the Mn–Mn pairs at 4.37 Å and in all at 6.19 Å. The real crystal's pattern can be another.", "The anisotropy is for 0 K, and includes the dipolar energy. We haven't tested the orbital moments against measurements.", "The remaining notes are on the crystal's structure and ground state.", "r²SCAN can give a metal moments that are too large, or that the real one lacks, and can choose the wrong order."], "caution": "The crystal's structure or ground state is in some doubt; see the notes after the results.", "values": {"anisotropy_constant_MJ_per_m3": -0.76, "anisotropy_energy_meV_per_magnetic_atom": -0.28, "easy_plane_at_right_angles_to": "[1 1 −1]", "direction_is_clear_of_the_k_point_error": true, "orbital_moments_μB": {"spins along [1 1 −1]": {"Mn": 0.02, "Ru": 0.014}, "spins along [1 −1 0]": {"Mn": 0.023, "Ru": 0.006}}}, "structure": {"cell": {"a": 6.186}, "sites": [["Nb", "4a", 0, 0, 0], ["Mn", "4b", 0.5, 0.5, 0.5], ["Ru", "8c", 0.25, 0.25, 0.25]], "relaxed_in": "r²SCAN", "starting_structure": "a calculated one from the Materials Project"}, "ground_state": {"method": "r²SCAN", "program": "dft", "energy_above_hull_meV_per_atom": 0, "magnetic_order": "antiferromagnetic", "kind_of_order_is_decided_in_this_method": false}, "notes_on_the_results": {"notes": ["Spin–orbit coupling is added to the collinear state by second variation. In r²SCAN the spin moments within atomic spheres are Mn ±3.83, Ru ±0.26 μB.", "The spins lie in the plane at right angles to [1 1 −1]. Along [1 1 −1] they cost 0.282 meV per magnetic atom more, so K = −0.76 MJ/m³, to within about 0.02 from the k-points and how they are summed. The order has less symmetry than the crystal, and this is for the domain whose spins are reversed by the shortest step along [110] and kept by that along [011].", "In meV per magnetic atom, the energy along [1 −1 0] less that along [1 1 −1] is made of −0.160 from spin–orbit coupling in second variation with smearing, −0.012 from removing the smearing and −0.110 from the dipolar fields between the atoms (without a sample's shape). Half the change in each element's spin–orbit energy is Nb −0.078, Mn +0.043, Ru −0.130. That splits what two elements cause together equally between them, and would add up to the first part if second order were exact.", "Orbital moments are means over a site's atoms, projected on orthogonalised (Löwdin) atomic orbitals, in second variation, and positive where parallel to the atom's spin.", "The dipolar part is summed over the spin density of the run without spin–orbit coupling. It leaves out each atom's field on itself, taking an atom to be all the points that lie nearest to it.", "In its projected form, r²SCAN sees the spin density only along the direction that is being tested, so a tilt of the spins away from that direction has no exchange field.", "The finest k-mesh has 3,136 points. The directions' energies are summed on it by tetrahedra, which have no smearing but converge more slowly with the k-mesh. The density, the spin and orbital moments and the elements' shares have a Gaussian smearing of 0.1 eV. The PAW data and the cutoff, of 528 eV, are the defaults of the DFT code.", "The remaining notes are on the crystal's structure and ground state.", "The magnetic order is undecided, since the lowest states are too close to rank with confidence.", "In its magnetic order, a distortion strains the crystal by up to 0.5%, which is averaged out in the structure that is given."]}, "run_times": {"this_property": ["r²SCAN single point (8 atoms, 392 k-points, spin-polarised): 36 s on 4 vCPUs (Intel Xeon).", "NumPy and SciPy, dipolar sum over the spin density: 6 s on 4 vCPUs (Intel Xeon).", "r²SCAN single point with force-theorem magnetic anisotropy, continued from the converged state, 2 runs (8 atoms, 392 k-points, spin-polarised): 1.7 min and 5.3 min (3,136-point k-mesh for the non-self-consistent bands) on 4 vCPUs (Intel Xeon).", "Together these used 31 vCPU-minutes."]}}